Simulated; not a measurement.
{"formula": "WRu2Pt", "space_group": "P4/mmm", "property": "orbital make-up of the electronic states", "method": {"name": "r²SCAN, with Löwdin's projections of the states", "program": "our DFT code", "known_error": "In our tests on 61 crystals, our DFT code and VASP agreed within 0.05 eV on a centre and 1 point on a share nine times in ten, but another choice of orbitals often changes a share by 10 to 60% of itself, and typically moves a centre by 0.1 eV, or by 0.3 for an early metal's d and 0.7 for a metal's p."}, "notes": ["Our DFT code projects the states on free atoms' orbitals, made orthogonal by Löwdin's method, and our own script averages over energy, so counts and shares are approximate.", "A shell's centre is the mean energy of the middle 80% of its filled states, over all its element's atoms, and its marks are the means around their 10% and 90% points. Its count includes its share of the bonds, so a formally empty shell has one too.", "Energies are from the Fermi level, and states are counted down to −12 eV, or −17 for W 5d. A shell may have gaps between its marks, so its centre is a mean and needn't be a level. Weight in a distant band can pull a mark far out, and the centre too.", "Densities of states are of both spins, and are converged to about 5%, except beside narrow peaks and in dips. Those at the Fermi level are averaged over about 0.1 eV, so beside a steep edge they take in its tail.", "The rest of the states lies in shells that aren't named, such as most elements' outer s, or in no orbital, as between the atoms. Most metals' empty p shells aren't projected on, so their neighbours' counts and shares take in part of that weight.", "These states are calculated without spin–orbit coupling, which would split Pt 5d and W 5d."], "structure": {"cell": {"a": 3.9, "c": 3.777}, "sites": [["W", "1a", 0, 0, 0], ["Ru", "2e", 0, 0.5, 0.5], ["Pt", "1c", 0.5, 0.5, 0]], "relaxed_in": "r²SCAN", "starting_structure": "a calculated one from the Alexandria database"}, "values": {"filled_shells": {"W 5d": {"electrons_per_atom": 4.7, "centre_eV": -3.69, "lower_mark_eV": -6.4, "upper_mark_eV": -1.3}, "Ru 4d": {"electrons_per_atom": 7.2, "centre_eV": -3.09, "lower_mark_eV": -6.1, "upper_mark_eV": -0.8}, "Pt 5d": {"electrons_per_atom": 8.7, "centre_eV": -4.7, "lower_mark_eV": -6.5, "upper_mark_eV": -1.9}}, "states_at_the_fermi_level_per_eV_per_atom": 0.4, "mean_states_per_eV_per_atom_in_ranges_from_the_fermi_level": {"−1.5 to 0 eV": 0.78, "−0.3 to 0 eV": 0.41, "0 to 0.3 eV": 0.47, "0 to 1.5 eV": 0.98}, "shares_at_the_fermi_level_percent": {"Ru 4d": 65, "W 5d": 17, "Pt 5d": 10, "the rest": 8}, "states_at_the_fermi_level_per_eV_per_atom_of_its_element": {"W 5d": 0.27, "Ru 4d": 0.52, "Pt 5d": 0.17}}, "ground_state": {"method": "r²SCAN", "program": "our DFT code", "energy_above_hull_meV_per_atom": 69, "magnetic_order": "none"}, "notes_on_the_results": {"notes": ["Within 1.5 eV of the Fermi level the density of states, per eV and atom and averaged over about 0.1 eV, is highest (1.40) at +1.20 eV. Within 1.5 eV of the Fermi level it is lowest (0.39) at −0.05 eV.", "The remaining notes are on the crystal's structure and ground state.", "The crystal lies 69 meV per atom above another structure of this formula, one from our own calculations in space group Cmcm."]}, "run_times": {"this_property": ["Our DFT code, r²SCAN single point with density of states (4 atoms, 810 k-points, 17×17×17 k-mesh for the density of states): 10 s on 4 vCPUs (AMD EPYC)."]}}